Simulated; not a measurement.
{"series": "Loss of a proton from Pb(II) with 1 × citrate, at a net charge of q", "what_changes": "the net charge q, by protons", "about": "These values are gathered from the members' own records, and the series may have further members that aren't given here. A pair of members is compared in the methods that have both. The methods disagree on it if two put it in opposite orders, each by more than any stated margin, and it's otherwise too close to tell if one is within that margin. Signs are counted likewise. A percentage is null where the mean size is within the margin. Agreement between methods doesn't show that they're right.", "quantities": [{"quantity": "pKa, with 12 outer waters", "methods_and_checks": ["Single points in def2-TZVPD and SMD water, with any CCSD(T) in a local approximation (DLPNO) and near its basis limit, on B3LYP-D4's structures and vibrations of the lowest forms that a learned potential proposed, at 25 °C. Any CCSD(T) has ωB97M-V's outer waters. All methods share their arrangements, which scatter by about 6 kJ/mol a solute, so small differences between members may be chance. Against 183 pKa values of complexes and oxoacids that were measured, or follow from measured constants, ωB97M-V's values with 12 outer waters were 1.6 powers of ten off on average (26% of their mean size), with a mean error of −0.3. The other methods' average misses were: PBE0-D3(BJ) 2.2, r²SCAN-D4 2.6, CCSD(T) 2.1 (on 81). Between like-charged cases that differ only in the ion or the ligand, the 1548 changes were off by 55% of their measured mean size, and 90% of the 1221 of a power of ten or more had the right sign. Within one oxidation state, the 563 changes were off by 80% of their measured mean size, and 85% of the 362 of a power of ten or more had the right sign. The check of ωB97M-V, whose marks were 2 powers of ten, 50% and 85%, was missed. "], "members": [{"member": "q = 0", "note": "[Pb(C₆H₆O₇)(H₂O)₅] ⇌ [Pb(C₆H₅O₇)(H₂O)₂]⁻ + 3 H₂O + H⁺.", "ωB97M-V": 3.1, "PBE0-D3(BJ)": 1.4, "r²SCAN-D4": 1.9}, {"member": "q = −1", "note": "[Pb(C₆H₅O₇)(H₂O)₂]⁻ ⇌ [Pb(C₆H₄O₇)(H₂O)]²⁻ + H₂O + H⁺.", "ωB97M-V": 7.0, "PBE0-D3(BJ)": 5.9, "r²SCAN-D4": 5.8}], "agreement": {"margin": 0.5, "all methods": {"on_each_member's_sign": {"agree": 2, "disagree": 0}, "on_each_pair's_order": {"agree": 1, "disagree": 0}}, "PBE0-D3(BJ) against ωB97M-V": {"on_each_member's_sign": {"agree": 2, "disagree": 0}, "on_each_pair's_order": {"agree": 1, "disagree": 0}, "mean_difference": -1.4, "mean_absolute_difference_as_percent_of_the_mean_size": 27.7, "mean_absolute_difference_in_changes_between_members_as_percent_of_their_mean_size": 15.4}, "r²SCAN-D4 against ωB97M-V": {"on_each_member's_sign": {"agree": 2, "disagree": 0}, "on_each_pair's_order": {"agree": 1, "disagree": 0}, "mean_difference": -1.2, "mean_absolute_difference_as_percent_of_the_mean_size": 23.8, "mean_absolute_difference_in_changes_between_members_as_percent_of_their_mean_size": 0.0}}}, {"quantity": "pKa, with no outer waters", "methods_and_checks": ["Single points in def2-TZVPD and SMD water, with any CCSD(T) in a local approximation (DLPNO) and near its basis limit, on B3LYP-D4's structures and vibrations of the lowest forms that a learned potential proposed, at 25 °C. Each species' form was chosen by ωB97M-V, allowing for outer waters, and so needn't be its lowest without them, or in another method. Against 184 pKa values of complexes and oxoacids that were measured, or follow from measured constants, ωB97M-V's values with no outer waters were 3.7 powers of ten off on average (61% of their mean size), with a mean error of −1.6. The other methods' average misses were: PBE0-D3(BJ) 3.7, r²SCAN-D4 3.6, LC-ωPBE-D3(BJ) 3.8, CCSD(T) 4.3 (on 98). Between like-charged cases that differ only in the ion or the ligand, the 1583 changes were off by 91% of their measured mean size, and 87% of the 1256 of a power of ten or more had the right sign. Within one oxidation state, the 564 changes were off by 118% of their measured mean size, and 85% of the 363 of a power of ten or more had the right sign. The check of ωB97M-V, whose marks were 2 powers of ten, 50% and 85%, was missed. "], "members": [{"member": "q = 0", "note": "[Pb(C₆H₆O₇)(H₂O)₅] ⇌ [Pb(C₆H₅O₇)(H₂O)₂]⁻ + 3 H₂O + H⁺.", "ωB97M-V": -2.0, "PBE0-D3(BJ)": 1.4, "r²SCAN-D4": 1.4, "LC-ωPBE-D3(BJ)": -1.2}, {"member": "q = −1", "note": "[Pb(C₆H₅O₇)(H₂O)₂]⁻ ⇌ [Pb(C₆H₄O₇)(H₂O)]²⁻ + H₂O + H⁺.", "ωB97M-V": 8.9, "PBE0-D3(BJ)": 12.2, "r²SCAN-D4": 11.0, "LC-ωPBE-D3(BJ)": 11.6}], "agreement": {"margin": 0.5, "all methods": {"on_each_member's_sign": {"agree": 1, "disagree": 1}, "on_each_pair's_order": {"agree": 1, "disagree": 0}}, "PBE0-D3(BJ) against ωB97M-V": {"on_each_member's_sign": {"agree": 1, "disagree": 1}, "on_each_pair's_order": {"agree": 1, "disagree": 0}, "mean_difference": 3.35, "mean_absolute_difference_as_percent_of_the_mean_size": 61.5, "mean_absolute_difference_in_changes_between_members_as_percent_of_their_mean_size": 0.9}, "r²SCAN-D4 against ωB97M-V": {"on_each_member's_sign": {"agree": 1, "disagree": 1}, "on_each_pair's_order": {"agree": 1, "disagree": 0}, "mean_difference": 2.75, "mean_absolute_difference_as_percent_of_the_mean_size": 50.5, "mean_absolute_difference_in_changes_between_members_as_percent_of_their_mean_size": 11.9}, "LC-ωPBE-D3(BJ) against ωB97M-V": {"on_each_member's_sign": {"agree": 2, "disagree": 0}, "on_each_pair's_order": {"agree": 1, "disagree": 0}, "mean_difference": 1.75, "mean_absolute_difference_as_percent_of_the_mean_size": 32.1, "mean_absolute_difference_in_changes_between_members_as_percent_of_their_mean_size": 17.4}}}]}